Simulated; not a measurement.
{"formula": "TaPd3", "space_group": "I4/mmm", "property": "lattice thermal conductivity", "of": {"temperature_K": 600}, "method": {"name": "the phonons' Boltzmann equation with three-phonon, four-phonon and isotope scattering but none by electrons, and wave-like tunnelling between branches, on forces from r²SCAN", "program": "The DFT code, phono3py 4.13 and FourPhonon 1.3, with our own scripts for the force constants", "known_error": "In our test on six metals, against the lattice's part in published calculations that have the electrons' scattering, three came within 15% and three were about 2 to 4 times too high, and four carbides and nitrides that we checked for their high values were 4 to 9 times too high."}, "notes": ["The conductivity is a mean over directions, for the perfect lattice as it is at 0 K, whether or not that survives to this temperature.", "The force constants were fitted to the forces in 96 randomly displaced supercells, without the long-range forces of Born charges, which need a gap.", "In r²SCAN the crystal has no gap, or one of under 0.1 eV. Heat that electrons carry, which is most of a good metal's, is left out, and so is their scattering of phonons. In our test, InAs, InSb and black phosphorus, whose calculated gaps are under 0.1 eV, came within 13% of their measured conductivities. Cu, TiC and θ-TaN came within 15% of the lattice's part in published calculations that have that scattering, but W was 4 times as high. Al was about 2 to 3.5 times as high as published even without it.", "The strongest bonds set the cubic forces' share, which says little of a loosely held atom.", "The carriers' medians are weighted by the heat that each mode carries, and that of the free path needn't be the product of the other two. These medians follow whichever modes still carry the heat, so more scattering can raise them.", "Branches are counted from the lowest at each wavevector.", "The phonons' mesh has 4,046 wavevectors, and a listed mode's share of the heat is that of all its equivalent wavevectors together. The modes nearest Γ also stand for the longer waves that the mesh misses, so their shares, and those of the lowest frequencies, depend on the mesh. The four-phonon rates are sampled at random, so the lifetime and share of a mode that is scattered mostly that way can be far off.", "Tunnelling between branches is in the conductivity, and is left out of the shares of the heat and of the medians. Tunnelling isn't calculated again for any figure in grains, with one isotope or without four-phonon scattering.", "The grains' walls are taken to scatter every phonon.", "The heat capacity and the diffusivity too are the vibrations' alone.", "The supercells' electrons are smeared by 0.2 eV, which weakens any anomaly that comes from the Fermi surface.", "Wavevectors q are in the reciprocal axes of the conventional cell.", "The values leave out spin–orbit coupling."], "values": {"conductivity_W_per_m_K": 5.0, "conductivity_by_axis_W_per_m_K": {"a": 5.2, "b": 5.2, "c": 4.5}, "isotopically_pure_conductivity_W_per_m_K": 5.0, "conductivity_in_100_nm_grains_W_per_m_K": 4.3, "lattice_thermal_diffusivity_mm2_per_s": 1.8, "isochoric_heat_capacity_MJ_per_m3_K": 2.7, "heat_carriers": {"median_free_path_nm": 6.9, "median_speed_km_per_s": 2.1, "median_lifetime_ps": 3.4, "percent_of_heat_capacity_that_carries_half_the_heat": 5.8}, "frequency_below_which_heat_is_carried_cm-1": {"50%": 93, "90%": 162}, "percent_of_heat_by_frequency_cm-1": {"0 to 20": 3, "20 to 40": 14, "40 to 60": 11, "60 to 80": 13, "80 to 100": 16, "100 to 120": 12, "120 to 140": 11, "140 to 160": 10, "160 to 180": 6, "180 to 200": 3, "over 200": 2}, "percent_of_heat_by_branch": {"1": 21, "2": 18, "3": 26, "4": 5, "5": 4, "6": 5, "7 to 12": 22}, "modes_that_carry_the_most_heat": [{"branch": 3, "at": "q = (1/17, 0, 0)", "equivalent_wavevectors": 4, "frequency_cm-1": 23, "speed_km_per_s": 4.6, "lifetime_ps": 50, "percent_of_heat": 2.7}, {"branch": 3, "at": "q = (1/17, 0, 1/7)", "equivalent_wavevectors": 8, "frequency_cm-1": 40, "speed_km_per_s": 5.0, "lifetime_ps": 13, "percent_of_heat": 1.6}, {"branch": 3, "at": "q = (0, 0, 1/7)", "equivalent_wavevectors": 2, "frequency_cm-1": 29, "speed_km_per_s": 4.9, "lifetime_ps": 40, "percent_of_heat": 1.5}, {"branch": 3, "at": "q = (1/17, 1/17, 0)", "equivalent_wavevectors": 4, "frequency_cm-1": 37, "speed_km_per_s": 5.1, "lifetime_ps": 21, "percent_of_heat": 1.2}, {"branch": 3, "at": "q = (2/17, 1/17, 0)", "equivalent_wavevectors": 8, "frequency_cm-1": 56, "speed_km_per_s": 4.8, "lifetime_ps": 11, "percent_of_heat": 1.0}, {"branch": 3, "at": "q = (1/17, 1/17, 1/7)", "equivalent_wavevectors": 8, "frequency_cm-1": 49, "speed_km_per_s": 5.1, "lifetime_ps": 8.3, "percent_of_heat": 0.9}, {"branch": 3, "at": "q = (2/17, 1/17, 1/7)", "equivalent_wavevectors": 16, "frequency_cm-1": 65, "speed_km_per_s": 4.8, "lifetime_ps": 5.4, "percent_of_heat": 0.9}, {"branch": 1, "at": "q = (1/17, 0, 1/7)", "equivalent_wavevectors": 8, "frequency_cm-1": 18, "speed_km_per_s": 2.3, "lifetime_ps": 32, "percent_of_heat": 0.9}], "heat_capacity_weighted_anharmonic_linewidth_percent_of_frequency": 1.8, "cubic_forces_at_classical_thermal_displacements_percent_of_harmonic": 21, "four_phonon_percent_of_heat_carrying_phonons_scattering": 19, "tunnelling_percent_of_conductivity": 4}, "structure": {"cell": {"a": 3.894, "c": 8.007}, "sites": [["Ta", "2a", 0, 0, 0], ["Pd", "2b", 0, 0, 0.5], ["Pd", "4d", 0, 0.5, 0.25]], "relaxed_in": "r²SCAN", "starting_structure": "a measured one from the Crystallography Open Database"}, "ground_state": {"method": "r²SCAN", "program": "dft", "energy_above_hull_meV_per_atom": 0, "magnetic_order": "none"}, "notes_on_the_results": {"notes": ["The conductivity would be 31% higher without four-phonon scattering, and 3% lower in the relaxation-time approximation.", "Our own correction for the longest sound waves, which phono3py's mesh samples poorly, gives 5% of the conductivity.", "A separate calculation of its harmonic spectrum, by frozen waves, found no imaginary mode at its own wavevectors."]}, "run_times": {"this_property": ["Drawing of randomly displaced supercells: 1 s on 4 vCPUs (AMD EPYC).", "r²SCAN single point, 98 runs: from 9 s (16 atoms, 80 k-points) to 1.7 min (32 atoms, 84 k-points) on 16 vCPUs, summing to 50 min.", "r²SCAN single point, 2 runs (16 atoms, 75 k-points): 21 to 22 s each on 4 vCPUs (AMD EPYC).", "phono3py and FourPhonon, phonon Boltzmann transport with three-phonon scattering and randomly sampled four-phonon processes, after a fit of force constants to given forces (4 atoms, 4,046 three-phonon q-points): 2.5 min on 16 vCPUs (Intel Xeon).", "Together these used 14 vCPU-hours."]}}